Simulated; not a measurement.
{"formula": "GaP", "space_group": "F-43m", "property": "a dopant's or impurity's charge states, levels and formation energy", "of": {"defect": "interstitial Ar"}, "series": ["Guests between the atoms in GaP (F-43m)", "Ar between the atoms in different crystals"], "results": {"r²SCAN": {"method": {"name": "r²SCAN supercell at one k-point, searched from several starting structures in PBEsol, corrected for its size, and set against HSE06's band edges, with the energies of the states that are stable or nearly so from a larger supercell of 128 atoms", "program": "VASP 6.6.1 for the supercells and the alignment of the band edges, and our DFT code for the host's permittivities, gap in HSE06 and competing phases, with our own scripts for the search, the relaxations and the size correction", "known_error": "As it's run here, against 10 measured levels of interstitials (all in Si or Ge), this method was 0.08 eV off on average, or 7% of the gap (18% at worst), where guessing mid-gap is 27% off. Any that it didn't find in the gap (2) count as at its edge. That passed our mark. The tests of the method as it's run here weren't blind: the calculation, and our rules for which values count, were refined after results on those cases had been seen, though nothing was fitted to them. Formation energies were checked only for 8 interstitial 3d metals in Si, and were 0.43 eV (16%) from measured ones on average, and mostly too low.", "formation_energies": "They are VASP's, all lowered by 0.04 eV, which is our DFT code's difference from it on single points at a charge of 0, each with its own elements. That is because VASP's PAW files here are lighter."}, "values": {"host_band_gap_in_HSE06_eV": 2.26, "stable_charges": [2, 0], "transition_levels": [{"charges": "+2/0", "above_valence_band_eV": 0.67, "below_conduction_band_eV": 1.59}], "formation_energy_with_fermi_level_at_valence_band_top_eV": {"+2": 4.55, "+1": 5.83, "0": 5.9}, "formation_energy_with_fermi_level_in_mid_gap_eV": 5.9, "growth_for_these_energies": {"favours_the_defect": "most", "chemical_potentials_from_elements_at_0_K_eV": {"Ar": 0.0}, "in_equilibrium_with": ["elemental Ar"]}}, "bader_charges": {"method": "Bader's partition of r²SCAN's density in our DFT code, on VASP's structures and spins, in units of e. They are usually much smaller than formal charges.", "by_the_cell's_charge": {"+2": {"guest": -0.07, "nearest_neighbours": [{"element": "Ga", "count": 3, "mean_charge": 0.94, "in_the_perfect_crystal": 0.92}, {"element": "P", "count": 2, "mean_charge": -0.68, "in_the_perfect_crystal": -0.92}]}, "0": {"guest": -0.17, "nearest_neighbours": [{"element": "Ga", "count": 4, "mean_charge": 0.94, "in_the_perfect_crystal": 0.92}, {"element": "P", "count": 6, "mean_charge": -0.91, "in_the_perfect_crystal": -0.92}]}}}, "second_code": {"method": "Our DFT code repeated the stable states in r²SCAN as single points on VASP's structures and spins, with its own PAW files and its own energies of the elements. It then searched each for a lower electronic state, with the spin free and the atoms held. The structures, the band edges, any change in a larger supercell and any hydrogen-like estimate are taken from the first calculation, so those aren't checked.", "levels_above_valence_band": {"(+2/0)": {"VASP_eV": 0.67, "dft_eV": 0.67, "difference_as_percent_of_the_gap": 0.0}}, "formation_energy_from_the_elements_in_mid_gap": {"VASP_eV": 5.94, "dft_eV": 5.9, "difference_as_percent": -0.7}, "search_by_charge": {"+2": "It found no state more than 0.05 eV lower.", "0": "It found no state more than 0.05 eV lower."}}}, "HSE06": {"method": {"name": "HSE06 supercell at one k-point, with the atoms relaxed from where r²SCAN left them after a search in PBEsol, and corrected for its size, with r²SCAN's changes of energy in a larger supercell of 128 atoms", "program": "Our DFT code, after the semilocal runs in VASP 6.6.1, with our own scripts for the search, the relaxations and the size correction", "known_error": "As it's run here, against 9 measured levels of interstitials (all in Si or Ge), this method was 0.13 eV off on average, or 12% of the gap (28% at worst), where guessing mid-gap is 26% off. Any that it didn't find in the gap (2) count as at its edge. That missed our pass mark, since it lacked over a fifth of the levels. It gave no value for 1 more. The tests of the method as it's run here weren't blind: the calculation, and our rules for which values count, were refined after results on those cases had been seen, though nothing was fitted to them."}, "values": {"host_band_gap_eV": 2.26, "stable_charges": [2, 0], "transition_levels": [{"charges": "+2/0", "above_valence_band_eV": 0.67, "below_conduction_band_eV": 1.59}]}}, "DD-RSH-CAM": {"method": {"name": "DD-RSH-CAM supercell at one k-point, with the atoms relaxed from where r²SCAN left them after a search in PBEsol, and corrected for its size, with r²SCAN's changes of energy in a larger supercell of 128 atoms", "program": "Our DFT code, after the semilocal runs in VASP 6.6.1, with our own scripts for the search, the relaxations and the size correction", "known_error": "As it's run here, against 9 measured levels of interstitials (all in Si or Ge), this method was 0.23 eV off on average, or 20% of the gap (54% at worst), and mostly too high, where guessing mid-gap is 26% off. Any that it didn't find in the gap (2) count as at its edge. That missed our pass mark, since it lacked over a fifth of the levels. It gave no value for 1 more. The tests of the method as it's run here weren't blind: the calculation, and our rules for which values count, were refined after results on those cases had been seen, though nothing was fitted to them."}, "values": {"host_band_gap_eV": 2.31, "stable_charges": [2, 0], "transition_levels": [{"charges": "+2/0", "above_valence_band_eV": 0.74, "below_conduction_band_eV": 1.57}]}}}, "agreement": "The functionals r²SCAN, HSE06 and DD-RSH-CAM agree that this defect can turn positive (a donor level), and that it is stable at a charge of +2 and 0. A level counts here however deep it is, and needn't dope the crystal. The one level that can be compared is (+2/0): r²SCAN, HSE06 and DD-RSH-CAM put it 30%, 30% and 32% of the way up their gaps, and differ by 2% of the gap. These results aren't independent: the hybrids start from r²SCAN's structures and spins, or from each other's, and try no other charge, and r²SCAN takes HSE06's band edges.", "formation_energy_from_the_elements_in_mid_gap": {"about": "The guest comes from its element at 0 K, and any atom that it replaces returns to its own, so no compound limits their chemical potentials. The Fermi level is in the middle of HSE06's gap, and each method has its own lowest charge there. The elements have r²SCAN's structures and magnetic orders in each method, but for weak moments and moves worth under 0.05 eV, and any change that r²SCAN found in a larger supercell is added in each. Unless it's noted otherwise, the r²SCAN and rev-vdW-DF2 values are VASP's, shifted by our DFT code's difference from it on single points in r²SCAN. The HSE06 value comes from the same code and supercells as its levels, with no dispersion forces. The rev-vdW-DF2 value comes from single points in VASP on r²SCAN's structures and spins, at each charge within 0.5 eV of the lowest in r²SCAN. HSE06's and rev-vdW-DF2's formation energies haven't been checked against measurements.", "r²SCAN": {"program": "VASP, shifted towards our DFT code", "charge": 0, "energy_eV": 5.9}, "HSE06": {"program": "our DFT code", "charge": 0, "energy_eV": 5.99, "by_charge_with_fermi_level_at_valence_band_top_eV": {"+2": 4.64, "0": 5.99}}, "rev-vdW-DF2": {"program": "VASP, shifted towards our DFT code", "charge": 0, "energy_eV": 5.45}, "agreement": {"on_the_sign": "they agree", "spread_eV": 0.54, "spread_as_percent_of_the_mean_size": 9}}, "explaining_quantities": {"about": "These are for the first supercell, and the charges that came out stable, except those whose energy is only an estimate. Each functional relaxes from the last one's structure, and stops once it's predicted to gain under 8 meV more (16 in r²SCAN, after its first step), so distances may be a few hundredths of an Å off its own minimum, or still the last one's. One k-point can split bonds that should be equal, by as much as 6% for a soft centre in a narrow gap, and so a splitting of that size doesn't show a real distortion. A guest's move off its site may be false too. Orbitals are Kohn–Sham ones at the supercell's one k-point, which misses the band edges, and count from that functional's own valence-band top with no correction for the cell's charge, so they aren't transition levels. The nearest atoms needn't all be bonded.", "host_band_edges_on_r²SCAN's_structure_with_the_mean_potentials_aligned": {"r²SCAN": {"valence_band_top_eV": 0.0, "conduction_band_bottom_eV": 1.85}, "HSE06": {"valence_band_top_eV": -0.25, "conduction_band_bottom_eV": 2.01}}, "host_static_permittivity_in_r²SCAN_principal_values": [11.4, 11.4, 11.4], "r²SCAN": {"moments_and_shares": "within VASP's atomic spheres", "by_charge": {"+2": {"nearest_atoms_Å": {"Ga": [2.43, 2.93, 2.93], "P": [2.69, 2.93]}, "largest_move_of_a_host_atom_Å": 1.34, "the_cell's_moment_μB": 0, "highest_filled_orbital": {"eV": -0.31, "percent_on_the_guest": 0}, "lowest_empty_orbital": {"eV": 1.74, "percent_on_the_guest": 2}}, "0": {"nearest_atoms_Å": {"Ga": [2.52, 2.53, 2.53, 2.53], "P": [2.83, 2.83, 2.83, 2.83, 2.84, 2.84]}, "largest_move_of_a_host_atom_Å": 0.17, "the_cell's_moment_μB": 0, "highest_filled_orbital": {"eV": -0.06, "percent_on_the_guest": 1}, "lowest_empty_orbital": {"eV": 2.25, "percent_on_the_guest": 0}}}}, "HSE06": {"moments_and_shares": "Hirshfeld's and Voronoi's, in our DFT code", "by_charge": {"+2": {"nearest_atoms_Å": {"Ga": [2.43, 2.93, 2.93], "P": [2.68, 2.94]}, "largest_move_of_a_host_atom_Å": 1.34, "the_cell's_moment_μB": 0, "highest_filled_orbital": {"eV": -0.38, "percent_on_the_guest": 0}, "lowest_empty_orbital": {"eV": 2.22, "percent_on_the_guest": 2}}, "0": {"nearest_atoms_Å": {"Ga": [2.53, 2.53, 2.53, 2.53], "P": [2.82, 2.82, 2.82, 2.82, 2.82, 2.82]}, "largest_move_of_a_host_atom_Å": 0.17, "the_cell's_moment_μB": 0, "highest_filled_orbital": {"eV": -0.13, "percent_on_the_guest": 1}, "lowest_empty_orbital": {"eV": 2.69, "percent_on_the_guest": 1}}}}, "DD-RSH-CAM": {"moments_and_shares": "Hirshfeld's and Voronoi's, in our DFT code", "by_charge": {"+2": {"nearest_atoms_Å": {"Ga": [2.43, 2.93, 2.93], "P": [2.67, 2.95]}, "largest_move_of_a_host_atom_Å": 1.33, "the_cell's_moment_μB": 0, "highest_filled_orbital": {"eV": -0.36, "percent_on_the_guest": 0}, "lowest_empty_orbital": {"eV": 2.29, "percent_on_the_guest": 1}}, "0": {"nearest_atoms_Å": {"Ga": [2.52, 2.53, 2.53, 2.53], "P": [2.81, 2.81, 2.82, 2.82, 2.82, 2.82]}, "largest_move_of_a_host_atom_Å": 0.17, "the_cell's_moment_μB": 0, "highest_filled_orbital": {"eV": -0.12, "percent_on_the_guest": 1}, "lowest_empty_orbital": {"eV": 2.75, "percent_on_the_guest": 1}}}}}, "structure": {"host": {"relaxed_in": "r²SCAN", "relaxed_by": "our DFT code", "cell": {"a": 5.452}, "sites": [["Ga", "4a", 0, 0, 0], ["P", "4c", 0.25, 0.25, 0.25]], "starting_structure": "a measured one from the Crystallography Open Database"}, "defect_in_r²SCAN": {"supercell_vectors_Å": [[-8.178, 0.0, 8.178], [0.0, 8.178, 8.178], [-8.178, 8.178, 0.0]], "the_16_nearest_atoms_from_the_guest_by_charge_Å": {"+2": [["Ga", 1.0, 1.98, -0.99], ["P", -1.89, -0.17, 1.9], ["P", 2.07, 0.17, -2.07], ["Ga", 0.25, -1.29, 2.62], ["Ga", -2.62, -1.29, -0.24], ["P", -1.02, -2.45, -1.64], ["P", 1.64, -2.46, 1.02], ["Ga", 0.38, -1.2, -3.12], ["Ga", 3.12, -1.2, -0.38], ["P", -0.97, 2.84, -1.78], ["P", 1.78, 2.84, 0.97], ["Ga", -2.31, 2.01, 2.3], ["Ga", 0.34, -3.9, -0.35], ["P", -3.73, 0.16, -1.71], ["P", 1.7, 0.15, 3.74], ["Ga", 3.11, 1.43, 2.33]], "0": [["Ga", -1.45, 1.46, -1.46], ["Ga", 1.46, 1.46, 1.46], ["Ga", 1.46, -1.46, -1.46], ["Ga", -1.46, -1.46, 1.46], ["P", -2.83, -0.01, 0.01], ["P", 0.0, -0.01, -2.83], ["P", 0.0, 2.83, 0.0], ["P", 2.83, -0.01, 0.0], ["P", 0.0, -0.01, 2.84], ["P", 0.0, -2.84, 0.0], ["Ga", -4.11, -1.38, -1.37], ["Ga", 1.37, -1.38, 4.11], ["Ga", 1.38, 4.11, -1.37], ["Ga", -1.37, 4.11, 1.37], ["Ga", 1.37, 1.36, -4.12], ["Ga", -1.36, -1.38, -4.11]]}}}, "notes": {"on all the methods": ["Where this defect is positive, the Ar atom itself probably stays neutral, and the carriers lie mostly on the host's atoms, so those levels aren't Ar's own. It wasn't tested whether the same distortion would hold them without the Ar, and no barrier to it was calculated.", "Charges from +2 to −2 were calculated, in a supercell of 54 atoms whose images lie 11.6 Å apart. There, at one mean-value k-point, away from Γ, VASP relaxed 84 defect structures with PBEsol, and then, with r²SCAN, the best at each charge that the defect held. A relaxation stops, often at its first step in the second functional, once it is predicted to gain under 4 meV more in the first or 8 meV in the second (16 after its first step), and that gain is counted. One that runs out of steps may have up to 50 meV left. The size correction (after Kumagai and Oba) uses a static permittivity of 11.4. Of the structures in PBEsol, 64 began from random places, at charges of +2, +1 and 0, and 14 of these came to no usable end. An earlier best structure at each such charge was also relaxed further in PBEsol, towards a tolerance of 0.2 meV. Where PBEsol left other forms near the best there, the lowest few were relaxed in r²SCAN too. Last, three in PBEsol began from the best structure of a nearby charge. That stage found no clearly lower state that is counted. Since the first supercell's size can decide between close structures, three more of them, at a charge of +2, were relaxed in r²SCAN in a larger one too. No clearly lower state came of that.", "Only its likeliest places and some random ones were calculated, so a lower one may have been missed.", "A guest that takes a host atom's site, and leaves that atom between the others, can count as this defect too, but the search often misses such forms. The values aren't compared with those of the two as separate defects, which may cost less.", "Only the nearest neighbours are listed, so longer bonds may be left out.", "Every value leaves out spin–orbit coupling, which in r²SCAN narrows the host's gap by 0.03 eV (1%).", "The host was relaxed with its symmetry kept. On a coarser k-mesh that both codes took, VASP's gap with the supercell's PAW files differs from our DFT code's in HSE06 by +0.000 eV (+0.0%), and in DD-RSH-CAM by +0.011 eV (+0.5%).", "DD-RSH-CAM's share of exact exchange comes from the electronic permittivity in r²SCAN, and wasn't made self-consistent. Fitted to the screening in the random-phase approximation on r²SCAN's bands, its inverse range is 1.25 Å⁻¹.", "The search can still miss a lower structure. In 91 settled defects of a random sample, twelve further random starting structures at each charge that they held lowered the least energy at some Fermi level by over 0.1 eV in 11, in r²SCAN's first supercell. The median of those falls was 0.4 eV (17% of the gap), and the largest 1.9 eV. Counting unstable charges too, 27 of 424 states fell by over 0.1 eV. This record's search had one more round than was tested there, and how often that still misses a structure wasn't measured.", "To scale any error here, 0.1 eV is 4.4% of this crystal's gap in HSE06. The tests and other runs of ours that the methods' notes cite mostly used earlier builds of the programs."], "on r²SCAN": ["Aligned by the mean electrostatic potential, HSE06's valence-band top lies 0.25 eV below r²SCAN's, and its conduction-band bottom 0.16 eV above r²SCAN's, whose gap is 1.85 eV with the supercell's settings. Unless it is said below, a deep level stays put while those edges move, so its depth changes by that edge's shift.", "With r²SCAN, VASP also relaxed the states that are stable or nearly so in a larger supercell, of 128 atoms whose images lie 15.4 Å apart, and corrected them likewise. That changed their energies by +0.23 eV at +2, +0.34 eV at +1 and −0.12 eV at 0. The results include those changes, while the structures are the first cell's. Any other charge takes the change of the nearest one that was repeated. Counting from the valence-band top, the first cell alone gave (+2/0) at 0.85 eV. A still larger cell might move (+2/0) and the formation energy by up to as much again, either way.", "The level (+2/0) takes more than one electron at once (negative U), and there the charge +1 lies 0.61 eV higher.", "At a charge of 0, it has 4 Ga at 2.53 Å and 6 P at 2.83 Å. At a charge of +2, it has 3 Ga at 2.43 to 2.93 Å and 2 P at 2.69 to 2.93 Å, and one P atom has moved 1.3 Å away from it, and two P have formed a bond of 2.25 Å.", "The chemical potentials rest on energies at 0 K in r²SCAN, by our DFT code, of the elements, the host and any competing phases, each relaxed within its symmetry and searched for lower magnetic states in small cells. Those phases were picked from lists of known and predicted crystals by earlier calculations and learned potentials' estimates, so one may have been missed. Unmeasured cells that seem to be only the host with a little of the guest weren't counted."], "on HSE06": ["Our DFT code then relaxed the perfect cell and three of the defect's structures in HSE06, on the same lattice. The perfect cell's atoms hardly moved. The valence-band top is the perfect cell's highest level, moved by HSE06's step from its k-point to the true top, and the gap of 2.3 eV is HSE06's by our DFT code.", "At each structure's end our DFT code searched for a lower electronic state, with the net spin free. The atoms were held in that search, so it can miss a state that is lower only once they have moved. For the states that count it found none more than 0.03 eV lower.", "With r²SCAN, VASP also relaxed the states that are stable or nearly so in a larger supercell, of 128 atoms whose images lie 15.4 Å apart, and corrected them likewise. That changed their energies by +0.23 eV at +2, +0.34 eV at +1 and −0.12 eV at 0. HSE06 wasn't run in that cell, and its energies at those charges are given the same changes. A still larger cell might move a level by up to as much again, either way. Any other charge takes the change of the nearest one that was repeated.", "As the Fermi level rises through the gap, the defect's charge goes from +2 to 0. (+2/0) lies 0.67 eV above the valence-band top and 1.59 eV below the conduction-band bottom. It takes more than one electron at once (negative U), and there the charge +1 lies 0.69 eV higher. No negative state was found to be stable in the gap.", "Counting from the valence-band top, the study from r²SCAN's energies, in the same gap, has (+2/0) at 0.67 eV.", "At a charge of 0, it has 4 Ga at 2.53 Å and 6 P at 2.82 Å. At a charge of +2, it has 3 Ga at 2.43 to 2.93 Å and 2 P at 2.68 to 2.94 Å, and one P atom has moved 1.3 Å away from it, and two P have formed a bond of 2.25 Å.", "The defect's own relaxation in HSE06 gained 0.01 eV at +2, 0.01 eV at +1 and 0.01 eV at 0."], "on DD-RSH-CAM": ["Our DFT code then relaxed the perfect cell and three of the defect's structures in DD-RSH-CAM, on the same lattice. The perfect cell's atoms hardly moved. The valence-band top is the perfect cell's highest level, moved by DD-RSH-CAM's step from its k-point to the true top, and the gap of 2.3 eV is DD-RSH-CAM's by our DFT code. DD-RSH-CAM's share of exact exchange falls from 100% at short range to 11% at long range, which is the inverse of the crystal's electronic permittivity, and is half way between at 0.4 Å.", "At each structure's end our DFT code searched for a lower electronic state, with the net spin free. The atoms were held in that search, so it can miss a state that is lower only once they have moved. For the states that count it found none more than 0.03 eV lower.", "With r²SCAN, VASP also relaxed the states that are stable or nearly so in a larger supercell, of 128 atoms whose images lie 15.4 Å apart, and corrected them likewise. That changed their energies by +0.23 eV at +2, +0.34 eV at +1 and −0.12 eV at 0. DD-RSH-CAM wasn't run in that cell, and its energies at those charges are given the same changes. A still larger cell might move a level by up to as much again, either way. Any other charge takes the change of the nearest one that was repeated.", "As the Fermi level rises through the gap, the defect's charge goes from +2 to 0. (+2/0) lies 0.74 eV above the valence-band top and 1.57 eV below the conduction-band bottom. It takes more than one electron at once (negative U), and there the charge +1 lies 0.65 eV higher. No negative state was found to be stable in the gap.", "Counting from the valence-band top, the study from r²SCAN's energies, in HSE06's gap of 2.3 eV, has (+2/0) at 0.67 eV. That puts (+2/0) 1.59 eV below HSE06's conduction-band bottom.", "At a charge of 0, it has 4 Ga at 2.53 Å and 6 P at 2.82 Å. At a charge of +2, it has 3 Ga at 2.43 to 2.93 Å and 2 P at 2.67 to 2.95 Å, and one P atom has moved 1.3 Å away from it, and two P have formed a bond of 2.24 Å.", "The defect's own relaxation in DD-RSH-CAM gained 0.01 eV at +2, 0.01 eV at +1 and 0.02 eV at 0."]}, "run_times": ["HSE06 single point, with a search for lower states, in our DFT code (54 atoms): 12 s on one H200.", "HSE06 relaxation, with a search for lower states, in our DFT code (54 atoms): 12 s on one H200.", "HSE06 band edges of the host in our DFT code (2 atoms): 6 s on 16 vCPUs (AMD EPYC).", "HSE06 relaxation, with a search for lower states, in our DFT code, 3 runs (55 atoms): 163 to 537 s each on 8 vCPUs (Intel Xeon).", "DD-RSH-CAM single point, with a search for lower states, in our DFT code (54 atoms): 23 s on one H200.", "DD-RSH-CAM relaxation, with a search for lower states, in our DFT code (54 atoms): 14 s on one H100.", "DD-RSH-CAM band edges of the host in our DFT code (2 atoms): 7 s on 16 vCPUs (AMD EPYC).", "DD-RSH-CAM relaxation, with a search for lower states, in our DFT code, 3 runs (55 atoms): 338 to 536 s each on 8 vCPUs (Intel Xeon).", "HSE06 single point of a reference in our DFT code (1 atoms): 5 s on 8 vCPUs (AMD EPYC).", "r²SCAN single point, with a search for lower states, in our DFT code, 3 runs (54 to 55 atoms): 28 to 93 s each on 8 vCPUs (AMD EPYC, Intel Xeon).", "r²SCAN single point of a reference in our DFT code (1 atoms): 5 s on 8 vCPUs (AMD EPYC)."]}